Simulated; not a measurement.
{"formula": "V5RhPt4", "space_group": "P4/mmm", "property": "magnetocrystalline anisotropy and orbital moments", "method": {"name": "r²SCAN with spin–orbit coupling, in the projected form, by second variation, summed by tetrahedra", "program": "dft", "known_error": "On 20 ferromagnetic metals in our tests, given their measured structures and orders, it had the measured easy direction for 16 and the anisotropy constant within a factor of two for 10, but another order can reverse its sign. r²SCAN has no unique form for spins that can tilt. On 60 random magnets with small cells, in the DFT code but with smearing, older PAW data and coarser k-meshes, the spin–orbit part in its multicollinear form, which we trust less, differed from the projected form's by a median of 21%, and had the other sign for 6. In the projected form, second variation came within 10% of self-consistent runs for 56 of the 58 of those that had both."}, "notes": ["In the calculated order, spins are opposed in all of the V1–V1 pairs at 2.71 Å and in all of the V2–V2 pairs at 2.71 Å. An element's sites are numbered as they come in the structure. The real crystal's pattern can be another.", "With so heavy an element, second variation can be a third off a self-consistent result.", "The anisotropy is for 0 K, and includes the dipolar energy. We haven't tested the orbital moments against measurements.", "The remaining notes are on the crystal's structure and ground state.", "r²SCAN can give a metal moments that are too large, or that the real one lacks, and can choose the wrong order."], "values": {"anisotropy_constant_MJ_per_m3": -0.56, "anisotropy_energy_meV_per_magnetic_atom": -0.099, "easy_plane_at_right_angles_to": "c", "direction_is_clear_of_the_k_point_error": true, "orbital_moments_μB": {"spins along c": {"V1": -0.004, "V2": 0.0, "V3": -0.005}, "spins along a": {"V1": 0.011, "V2": 0.011, "V3": 0.001}}}, "structure": {"cell": {"a": 2.71, "c": 19.15}, "sites": [["V", "1a", 0, 0, 0], ["V", "2g", 0, 0, 0.2023], ["V", "2g", 0, 0, 0.4051], ["Rh", "1d", 0.5, 0.5, 0.5], ["Pt", "2h", 0.5, 0.5, 0.1013], ["Pt", "2h", 0.5, 0.5, 0.3028]], "relaxed_in": "r²SCAN", "starting_structure": "a calculated one from the Alexandria database"}, "ground_state": {"method": "r²SCAN", "program": "dft", "energy_above_hull_meV_per_atom": 42, "magnetic_order": "antiferromagnetic"}, "notes_on_the_results": {"notes": ["Spin–orbit coupling is added to the collinear state by second variation. In r²SCAN the spin moments within atomic spheres are V1 ±1.13, V2 ±1.08, V3 ±0.88 μB.", "The spins lie in the plane at right angles to c. Along c they cost 0.099 meV per magnetic atom more, so K = −0.56 MJ/m³, to within about 0.03 from the k-points and how they are summed.", "In meV per magnetic atom, the energy along a less that along c is made of −0.095 from spin–orbit coupling in second variation with smearing, −0.012 from removing the smearing and +0.007 from the dipolar fields between the atoms (without a sample's shape). Half the change in each element's spin–orbit energy is V +0.052, Rh +0.016, Pt −0.189. That splits what two elements cause together equally between them, and would add up to the first part if second order were exact.", "Orbital moments are means over a site's atoms, projected on orthogonalised (Löwdin) atomic orbitals, in second variation, and positive where parallel to the atom's spin.", "The dipolar part is summed over the spin density of the run without spin–orbit coupling. It leaves out each atom's field on itself, taking an atom to be all the points that lie nearest to it. With touching spheres as the atoms, it would be +0.008 meV per magnetic atom, in place of +0.007.", "In its projected form, r²SCAN sees the spin density only along the direction that is being tested, so a tilt of the spins away from that direction has no exchange field.", "The finest k-mesh has 1,296 points. The directions' energies are summed on it by tetrahedra, which have no smearing but converge more slowly with the k-mesh. The density, the spin and orbital moments and the elements' shares have a Gaussian smearing of 0.1 eV. The PAW data and the cutoff, of 627 eV, are the defaults of the DFT code."]}, "run_times": {"this_property": ["r²SCAN single point (20 atoms, 162 k-points, spin-polarised): 37 s on 8 vCPUs (Intel Xeon).", "NumPy and SciPy, dipolar sum over the spin density: 12 s on 8 vCPUs (Intel Xeon).", "r²SCAN single point with force-theorem magnetic anisotropy, continued from the converged state, 2 runs (20 atoms, 162 k-points, spin-polarised): 2.6 min and 8.1 min (1,296-point k-mesh for the non-self-consistent bands) on 8 vCPUs (Intel Xeon).", "Together these used 93 vCPU-minutes."]}}